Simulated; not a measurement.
{"formula": "AgGa2VO6", "space_group": "C2/c", "property": "relaxed structure and formation energy", "method": {"name": "r²SCAN", "program": "dft", "known_error": "On oxides and halides in our tests, it missed measured formation enthalpies by 0.07 eV per atom and volumes by 1% on average. Its competing phases and elements may have used one too. Put on one zero, their energies agreed within 0.13 meV per atom in nine of ten, but about one magnetic run in fifty ended in another state."}, "notes": ["A learned potential took the relaxation's first steps, and DFT finished it. No distortion of lower symmetry was looked for, except any that an order of spins or orbitals brings, so the crystal may be unstable against one.", "The hull is built from a list of measured and predicted phases of these elements, in the same method. Most of those were relaxed by a learned potential and then loosely by DFT, which in a few left the potential's cell as it was.", "In our tests the cohesive energies of 22 transition metals missed by 0.4 eV per atom on average, and a compound carries its elements' errors in proportion.", "A label such as O1 counts that element's sites, in the structure's order.", "The formation energy is relative to fcc Ag, α-Ga, bcc V and O₂ molecules.", "Our list of phases has no other structure of this formula, so none was compared.", "r²SCAN puts Cu's and Ag's filled d levels too high, so such a compound's gap is typically 0.8 to 1.5 eV too narrow, and can close."], "values": {"formation_energy_eV_per_atom": -1.896, "energy_above_hull_meV_per_atom": 74, "cohesive_energy_eV_per_atom": 4.92, "band_gap_eV": 2.48, "gap_is_direct": true, "least_direct_gap_eV": 2.48, "density_g_per_cm3": 4.81, "volume_Å3_per_atom": 13.61, "magnetic_order": "none", "dimensions_of_bonding": 3, "is_polar": false, "nearest_neighbours_Å": {"V–O": 1.69, "Ga–O": 1.85, "Ag–O": 2.3}, "neighbours": {"Ag": "6 O (2 at 2.30, 2 at 2.64 and 2 at 2.84 Å, the nearest two 173° apart) [2 more O at 3.14 Å]", "Ga": "5 O at 1.85 to 2.09 Å [GaO₅ trigonal bipyramid]", "V": "4 O (2 at 1.69 and 2 at 1.74 Å) [VO₄ tetrahedron, angles 105 to 112°]", "O1": "1 V at 1.69 Å, 1 Ga at 1.89 Å (V–O–Ga 147°) and 1 Ag at 2.84 Å", "O2": "3 Ga (2 at 1.85 and 1 at 2.09 Å, the nearest two 130° apart)", "O3": "1 V at 1.74 Å, 1 Ga at 1.96 Å (V–O–Ga 139°) and 2 Ag at 2.30 and 2.64 Å"}, "shortest_distances_of_other_pairs_Å": {"Ga–Ga": 2.91, "Ag–V": 3.09, "Ga–V": 3.43, "Ag–Ag": 3.55, "Ag–Ga": 3.58}, "lowest_mixture_of_other_formulas": [{"formula": "Ga2O3", "space_group": "C2/m", "share_of_atoms": 0.5, "formation_energy_eV_per_atom": -2.087, "structure_is_from": "the Materials Project"}, {"formula": "AgVO3", "space_group": "Cm", "share_of_atoms": 0.5, "formation_energy_eV_per_atom": -1.854, "structure_is_from": "the Materials Project"}], "energy_above_that_mixture_meV_per_atom": 74}, "structure": {"cell": {"a": 9.098, "b": 11.604, "c": 5.707, "beta": 115.38}, "sites": [["Ag", "4e", 0, 0.0909, 0.25], ["Ga", "8f", 0.1312, 0.4245, 0.1664], ["V", "4e", 0, 0.8058, 0.25], ["O", "8f", 0.0954, 0.2755, 0.018], ["O", "8f", 0.1213, 0.4427, 0.4814], ["O", "8f", 0.1342, 0.1032, 0.6952]], "relaxed_in": "r²SCAN", "before_relaxation": {"source": "a calculated one from the Alexandria database", "space_group": "C2/c", "cell": {"a": 9.258, "b": 11.862, "c": 5.77, "beta": 115.39}, "sites": [["Ag", "4e", 0, 0.089, 0.25], ["Ga", "8f", 0.1319, 0.4253, 0.1668], ["V", "4e", 0, 0.8043, 0.25], ["O", "8f", 0.0961, 0.2778, 0.0181], ["O", "8f", 0.1214, 0.4435, 0.4814], ["O", "8f", 0.1338, 0.1048, 0.6911]]}}, "notes_on_the_results": {"notes": ["Through its 6 O, Ag shares edges with 2 Ag and 3 V, and corners with 6 Ga. Through its 5 O, Ga shares edges with 2 Ga, and corners with 3 Ag, 2 Ga (Ga–O–Ga 130°) and 2 V. Through its 4 O, V shares edges with 3 Ag, and corners with 4 Ga.", "No moments survive from a start with parallel spins.", "The band gap is direct, at the zone-boundary point k = (0, 1, 0). Here k is in the reciprocal axes of the conventional cell."]}, "run_times": {"relaxation_and_ground_state": ["The learned potential PET-OMat, first guess at the structure, which DFT may not use (20 atoms): 11 s on 4 vCPUs (AMD EPYC).", "r²SCAN single point (20 atoms, 36 k-points, spin-polarised): 18 s on 4 vCPUs (AMD EPYC).", "r²SCAN single point (20 atoms, 168 k-points): 12 s on 16 vCPUs (AMD EPYC).", "r²SCAN relaxation (20 atoms, 36 k-points, 7 steps): 9 s on 16 vCPUs (AMD EPYC).", "r²SCAN single point with band energies, 2 runs (20 atoms, 36 k-points): 8 s (bands at 38 k-points) and 12 s (bands at 91 k-points) on 16 vCPUs (AMD EPYC).", "Together these used 13 vCPU-minutes."]}}